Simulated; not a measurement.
{"formula": "CuAl2", "space_group": "I4/mcm", "property": "relaxed structure and formation energy", "method": {"name": "r²SCAN", "program": "dft", "known_error": "On alloys and other crystals with few anions or none in our tests, it missed measured formation enthalpies by 0.05 eV per atom and volumes by 1.5% on average."}, "notes": ["A learned potential took the relaxation's first steps, and DFT finished it. No distortion of lower symmetry was looked for, except any that an order of spins or orbitals brings, so the crystal may be unstable against one.", "The hull is built from a list of measured and predicted phases of these elements, in the same method. Most of those were relaxed by a learned potential and then loosely by DFT, which in a few left the potential's cell as it was.", "In our tests the cohesive energies of 22 transition metals missed by 0.4 eV per atom on average, and a compound carries its elements' errors in proportion.", "The states at the Fermi level are averaged over about 0.1 eV.", "The formation energy is relative to fcc Cu and fcc Al.", "A real form can lie above another if it is made at high pressure or temperature. DFT can also misrank two forms, as r²SCAN puts rutile above anatase, and hcp Co above bcc."], "structure": {"cell": {"a": 5.997, "c": 4.805}, "sites": [["Cu", "4a", 0, 0, 0.25], ["Al", "8h", 0.1593, 0.6593, 0]], "relaxed_in": "r²SCAN", "before_relaxation": {"source": "a measured one from the Crystallography Open Database", "space_group": "I4/mcm", "cell": {"a": 6.067, "c": 4.877}, "sites": [["Cu", "4a", 0, 0, 0.25], ["Al", "8h", 0.1581, 0.6581, 0]]}}, "values": {"formation_energy_eV_per_atom": -0.159, "energy_above_hull_meV_per_atom": 52, "cohesive_energy_eV_per_atom": 3.85, "band_gap_eV": 0.0, "states_at_fermi_level_per_eV_per_atom": 0.32, "unenhanced_sommerfeld_coefficient_mJ_per_K2_per_mol_of_atoms": 0.76, "density_g_per_cm3": 4.52, "volume_Å3_per_atom": 14.4, "magnetic_order": "none", "dimensions_of_bonding": 3, "is_polar": false, "nearest_neighbours_Å": {"Cu–Cu": 2.4, "Cu–Al": 2.56}, "neighbours": {"Cu": "2 Cu at 2.40 Å and 8 Al at 2.56 Å", "Al": "4 Cu at 2.56 Å and 7 Al (1 at 2.70, 2 at 2.85 and 4 at 3.07 Å)"}, "lowest_mixture_of_other_formulas": [{"formula": "Cu2Al3", "space_group": "P-3m1", "share_of_atoms": 0.833, "formation_energy_eV_per_atom": -0.192, "structure_is_from": "the Materials Project"}, {"formula": "Al", "share_of_atoms": 0.167}], "energy_above_that_mixture_meV_per_atom": 1}, "measured": ["Measured at an unlisted temperature: a = 6.067 Å and c = 4.877 Å (Meetsma et al., Journal of Solid State Chemistry, 1989; COD 9012196). The relaxed volume is 3.7% smaller. In the measured cell, the relaxed fractional coordinates put every atom within 0.01 Å of its measured place.", "The measured bulk modulus is 117 ± 13 GPa, from an equation of state (quoted by Linnemann et al., arXiv:2407.17136, 2024).", "The measured isotropic Young's modulus is 109.9 GPa, at 4.2 K, from elastic constants by pulse-echo overlap, on a single crystal (quoted by Andre et al., arXiv:2112.06516, 2021).", "The measured Debye temperature is 402 K, from the elastic constants, on a single crystal (Eshelman, thesis, 1975).", "The measured asymmetry of the field gradient of its Al atoms is 0.413, at room temperature, by nuclear magnetic resonance, on a polycrystal (Torgeson and Barnes, The Journal of Chemical Physics, 1975).", "Measured: band gap 0 eV (Al2Cu type, a metal, no gap).", "Measured: density 4.36 g/cm³ (θ).", "Measured: density 4.27 g/cm³ (θ).", "Measured: formation enthalpy -40.2 kJ/mol (θ).", "Measured: formation enthalpy -9.75 kcal/mol, or -0.141 eV/atom (298 K).", "Measured: formation enthalpy -40.2 kJ/mol, or -0.139 eV/atom (θ).", "Measured: volume 14.96 Å³/atom (diffraction)."], "notes_on_the_results": {"notes": ["The crystal lies 52 meV per atom above another structure of this formula, one from the Materials Project in space group Fm-3m. That structure has a formation energy of −0.211 eV per atom and 15.7 Å³ per atom, and is listed with 3 atoms in its primitive cell. On its own mesh of k-points, that structure's gap is zero in r²SCAN.", "The relaxed crystal is itself among the listed phases, one from the Materials Project, and the Materials Project or the COD lists a sample in its space group.", "No lower state came from starting with parallel spins."]}, "run_times": {"relaxation_and_ground_state": ["r²SCAN single point, 5 runs (6 atoms): from 3 s (360 k-points, light settings) to 9 s (360 k-points, spin-polarised, light settings) on 4 vCPUs, summing to 31 s.", "r²SCAN relaxation (6 atoms, 8×8×8 k-mesh, 5 steps): 15 s on 4 vCPUs (AMD EPYC).", "r²SCAN relaxation (6 atoms, 11×11×11 k-mesh, 5 steps): 29 s on 16 vCPUs (AMD EPYC).", "r²SCAN single point with band energies (6 atoms, 8×8×8 k-mesh, bands at 248 k-points): 8 s on 4 vCPUs (AMD EPYC).", "Together these used 11 vCPU-minutes."]}}